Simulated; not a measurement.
{"material": "I4/mmm TiAl₃(001) on P6/mmm TiB₂(10-12)", "family": "joints between two conductors", "design": {"substrate": "TiB2", "film": "TiAl3", "fit": 1}, "method": "One abrupt interface between two stoichiometric slabs in vacuum, at 0 K, with the film strained to the substrate. Indices are on the axes of each space group's standard setting. Each crystal was relaxed beforehand in r²SCAN+rVV10 in VASP. The learned potential PET-MAD ranked its faces and endings, and with D3 chose the arrangement, and but for magnetic metals and some other magnets set the film's thinning and inner displacements and each slab's far face, which DFT holds as they are. r²SCAN+rVV10 in our DFT code (PAW, 480 eV, dipole correction) relaxed up to 6 Å on each side of the interface, and the same atoms of each slab alone, for up to three pairs of endings. The values are those of the pair with the highest work of separation less the cost of its two cuts, which is the potential's less what the bare slabs gain in DFT.", "check_against_measurements": {"summary": "The works were compared with published values for 30 pairs. The 6 pairs of solid elements, whose values rest on estimated surface energies, were 0.27 J/m² off (root mean square), but the 24 of a metal on a carbide, nitride or boride, mostly measured as liquid drops and then raised by 28% (the median by which the solid metals' calculated surface energies exceed their liquids' measured surface tensions), were 1.3 J/m² too high on average, and their differences hardly beat predicting none (1.15 against 1.26 J/m²). The work functions of 41 faces, nearly all of elements, were 0.31 eV off, and 0.11 eV too low on average. Works between other compounds, and the distance, are unchecked. About a fifth of the library was added after this comparison: most of its magnets, ordered alloys and semimetals, every crystal of over 24 atoms, and those with Pr, Nd or a noble gas.", "properties": {"work of separation": {"bar": "missed, with an error in a change of 1.18 J/m², against a bar of 0.45 and 1.44 for predicting no change", "least_change_taken_as_resolved": "1.45 J/m²"}, "contact potential": {"bar": "missed, with an error in a change of 0.41 eV, against a bar of 0.30 and 0.82 for predicting no change", "least_change_taken_as_resolved": "0.45 eV"}}}, "warnings": ["Nothing tests how far the two crystals would react in time, or whether this interface could be grown. Other faces, endings or oxygen contents can give very different values."], "caution": "Some of these results are doubtful; see the notes after them.", "substrate": {"formula": "TiB2", "space_group": "P6/mmm", "lattice_lengths_A": [3.026, 3.026, 3.219], "face": "(10-12)", "cells_in_the_ending": 1, "outer_planes_before_relaxing": "B, B at 0.5 Å, Ti at 0.9 Å, B at 1.4 Å", "on_the_relaxed_bare_face": "each element's outermost atom lies at a depth of 0.0 Å for B and 0.7 Å for Ti", "bare_work_function_eV": 5.13}, "film": {"formula": "TiAl3", "space_group": "I4/mmm", "lattice_lengths_A": [3.816, 3.816, 8.548], "face": "(001)", "cells_in_the_ending": 1, "outer_planes_before_relaxing": "TiAl, Al₂ at 2.1 Å", "on_the_relaxed_bare_face": "each element's outermost atom lies at a depth of 0.0 Å for Al and 0.1 Å for Ti", "note": "The lattice lengths are the unstrained crystal's, and the bare levels the strained film's.", "bare_work_function_eV": 4.32}, "fit": "5 cells of TiAl₃(001) on 4 of TiB₂(10-12), with [2-10] along [5-4-1-3], in 74.5 Å² and 156 atoms; the film is strained by +2.0% and +0.3% in the plane and −0.4% along its normal", "values": {"work_of_separation_J_per_m2": 4.01, "shortest_distance_across_A": 2.16, "contact_potential_eV": -0.81}, "standard_errors": {}, "definitions": {"work_of_separation_J_per_m2": "The energy to part the interface into two relaxed slabs, with the film still strained.", "shortest_distance_across_A": "The shortest distance between an atom of the substrate and one of the film.", "contact_potential_eV": "The film's work function less the substrate's, on the bare faces that join."}, "search": ["the learned potential PET-MAD, with D3's dispersion, relaxed 32 placings of 4 pairs of endings, and has a work of separation of 4.37 J/m² for this one", "TiB₂ ends, before relaxing and in one cell of its face, in B, B at 0.5 Å, Ti at 0.9 Å, B at 1.4 Å", "TiAl₃ ends, before relaxing and in one cell of its face, in TiAl, Al₂ at 2.1 Å"], "other_endings": ["in the same DFT with TiB₂ ending in Ti, B at 0.5 Å, B at 0.9 Å, Ti at 1.4 Å, which ranks 0.37 J/m² behind: contact potential +0.87 eV and work of separation 3.65 J/m², with a bare work function of 3.44 eV for TiB₂ and Al–B nearest across (its joined cell's furthest atom, of Al, moved 0.82 Å)", "in the same DFT with TiB₂ ending in Ti, B at 0.5 Å, B at 0.9 Å, Ti at 1.4 Å and TiAl₃ ending in Al₂, TiAl at 2.1 Å, which ranks 0.77 J/m² behind: contact potential +0.83 eV and work of separation 3.27 J/m², with a bare work function of 3.44 eV for TiB₂, a bare work function of 4.27 eV for TiAl₃ and Al–B nearest across (its joined cell's furthest atom, of Al, moved 0.30 Å)"], "bonding": "shortest distance across 2.16 Å (Al–B, the film's atom first); contacts within 1.17 times their covalent radii and 0.7 Å of both atoms' shortest: Al–B 8.1 per nm² at 2.16–2.35 Å, Ti–B 25.5 per nm² at 2.19–2.58 Å, Ti–Ti 4.0 per nm² at 2.63–3.07 Å, Al–Ti 5.4 per nm² at 2.69–2.86 Å", "structure": {"cell_A": [[6.053, 6.151, 0.0], [-6.053, 6.151, 0.0], [0.0, 0.0, 35.84]], "symbols": "Ti B B Ti B B Ti B B Ti B B Ti B B Ti B B Ti B B Ti B B Ti B B Ti B B Ti B B Ti B B Ti B B Ti B B Ti B B Ti B B Ti B B Ti B B Ti B B Ti B B Ti B B Ti B B Ti B B Ti B B Ti B B Ti B B Ti B B Ti B B Ti B B Ti B B Ti B B Ti B B Al Al Ti Al Al Al Ti Al Al Al Ti Al Al Al Ti Al Al Al Ti Al Al Al Ti Al Al Al Ti Al Al Al Ti Al Al Al Ti Al Al Al Ti Al Al Al Ti Al Al Al Ti Al Al Al Ti Al Al Al Ti Al Al Al Ti Al", "substrate_atoms": 96, "positions_from_the_learned_potential_A": [[-3.03, 6.74, 6.78], [0.0, 10.54, 7.22], [4.54, 5.12, 7.46], [-1.51, 9.01, 8.07], [-1.51, 6.63, 8.5], [-3.03, 7.39, 8.96], [3.03, 5.06, 9.46], [-0.0, 8.87, 9.9], [-1.51, 9.62, 10.34], [-1.51, 7.28, 10.8], [4.54, 4.96, 11.26], [3.03, 5.7, 11.71], [3.03, 3.37, 12.17], [0.0, 7.19, 12.62], [-1.51, 7.93, 13.07], [4.54, 5.61, 13.56], [-1.51, 9.43, 13.98], [3.03, 4.03, 14.44], [-3.03, 7.84, 14.86], [0.01, 11.64, 15.45], [-1.52, 6.27, 15.84], [-1.51, 10.05, 16.2], [-1.52, 7.78, 16.72], [-3.05, 8.5, 17.05], [-0.0, 0.59, 6.78], [3.03, 4.39, 7.22], [1.51, 5.12, 7.46], [1.51, 2.85, 8.07], [-4.54, 6.63, 8.5], [-0.0, 1.24, 8.96], [0.0, 5.06, 9.46], [-3.03, 8.87, 9.9], [1.51, 3.47, 10.34], [-4.54, 7.28, 10.8], [1.51, 4.96, 11.26], [0.0, 5.7, 11.71], [0.0, 3.37, 12.17], [-3.03, 7.19, 12.62], [1.51, 1.78, 13.08], [1.51, 5.6, 13.54], [1.51, 3.28, 13.98], [0.0, 4.02, 14.43], [-0.01, 1.67, 14.91], [3.04, 5.5, 15.44], [-4.54, 6.23, 15.89], [1.51, 3.91, 16.22], [1.51, 1.65, 16.62], [0.01, 2.38, 17.2], [-0.0, 6.74, 6.78], [-3.03, 4.39, 7.22], [-4.54, 5.12, 7.46], [1.51, 9.01, 8.07], [1.51, 6.63, 8.5], [-0.0, 7.39, 8.96], [0.0, 11.21, 9.46], [3.03, 8.87, 9.9], [1.51, 9.62, 10.34], [1.51, 7.28, 10.8], [-4.54, 4.96, 11.26], [0.0, 11.85, 11.71], [0.0, 9.52, 12.17], [3.03, 7.18, 12.62], [1.51, 7.93, 13.07], [-4.54, 5.6, 13.54], [1.52, 9.42, 13.98], [0.01, 10.18, 14.45], [-0.0, 7.84, 14.9], [-3.04, 5.52, 15.36], [1.49, 6.23, 15.85], [1.59, 10.02, 16.22], [1.48, 7.73, 16.68], [-0.03, 8.59, 17.19], [3.02, 6.74, 6.78], [0.0, 4.39, 7.22], [-1.51, 5.12, 7.46], [-1.51, 2.85, 8.07], [4.54, 6.63, 8.5], [3.03, 7.39, 8.96], [-3.03, 5.06, 9.46], [-0.0, 2.72, 9.9], [-1.51, 3.47, 10.34], [4.54, 7.28, 10.8], [-1.51, 4.96, 11.26], [-3.03, 5.7, 11.71], [-3.03, 3.36, 12.16], [0.0, 1.03, 12.63], [-1.51, 1.78, 13.07], [-1.51, 5.61, 13.54], [-1.51, 3.27, 13.97], [-3.03, 4.02, 14.41], [3.03, 7.81, 14.89], [-0.01, 5.51, 15.39], [4.56, 6.23, 15.92], [-1.51, 3.91, 16.17], [-1.53, 1.62, 16.76], [3.0, 8.44, 17.05], [2.35, 3.83, 29.06], [-0.07, 2.6, 29.06], [1.75, 1.98, 27.04], [0.54, 4.44, 26.98], [-0.07, 2.6, 24.9], [2.35, 3.83, 24.9], [0.54, 4.46, 22.78], [1.75, 1.96, 22.83], [2.37, 3.73, 20.78], [-0.07, 2.57, 20.82], [-0.12, 6.31, 17.71], [0.7, 4.16, 18.78], [-0.07, 8.75, 29.06], [-2.49, 7.52, 29.06], [-0.67, 6.9, 27.04], [-1.88, 9.36, 26.98], [-2.49, 7.52, 24.9], [-0.07, 8.75, 24.9], [-1.88, 9.37, 22.8], [-0.66, 6.9, 22.74], [-0.09, 8.84, 20.78], [-2.49, 7.45, 20.71], [2.97, 6.17, 17.79], [-1.85, 9.18, 18.71], [-4.91, 6.29, 29.06], [4.77, 5.06, 29.06], [0.54, 10.59, 27.04], [-0.67, 0.75, 26.98], [4.78, 5.06, 24.9], [-4.91, 6.29, 24.9], [-0.71, 0.74, 22.81], [0.55, 10.6, 22.81], [-4.95, 6.25, 20.77], [4.73, 5.06, 20.65], [-1.86, 3.19, 18.65], [-0.69, 0.82, 18.75], [-1.28, 5.06, 29.06], [-3.7, 3.83, 29.06], [-1.88, 3.21, 27.04], [-3.09, 5.67, 26.98], [-3.7, 3.83, 24.9], [-1.28, 5.06, 24.9], [-3.06, 5.67, 22.78], [-1.89, 3.22, 22.81], [-1.22, 5.03, 20.62], [-3.69, 3.91, 20.68], [1.7, 1.82, 18.8], [-2.98, 5.84, 17.72], [3.56, 7.52, 29.06], [1.14, 6.29, 29.06], [2.96, 5.67, 27.04], [1.75, 8.13, 26.98], [1.15, 6.29, 24.9], [3.56, 7.52, 24.9], [1.75, 8.12, 22.75], [2.95, 5.67, 22.76], [3.54, 7.58, 20.69], [1.17, 6.28, 20.54], [0.41, 10.77, 18.52], [1.59, 8.36, 18.76]], "relaxed_positions_A": [[-3.03, 6.74, 6.78], [0.0, 10.54, 7.22], [4.54, 5.12, 7.46], [-1.51, 9.01, 8.07], [-1.51, 6.63, 8.5], [-3.03, 7.39, 8.96], [3.03, 5.06, 9.46], [-0.0, 8.87, 9.9], [-1.51, 9.62, 10.34], [-1.51, 7.28, 10.8], [4.54, 4.96, 11.26], [3.03, 5.7, 11.71], [3.03, 3.37, 12.18], [0.0, 7.18, 12.63], [-1.51, 7.93, 13.08], [4.54, 5.59, 13.58], [-1.51, 9.42, 14.0], [3.03, 4.02, 14.46], [-3.03, 7.84, 14.89], [0.01, 11.63, 15.48], [-1.53, 6.26, 15.87], [-1.5, 10.04, 16.22], [-1.51, 7.8, 16.71], [-3.05, 8.47, 17.09], [-0.0, 0.59, 6.78], [3.03, 4.39, 7.22], [1.51, 5.12, 7.46], [1.51, 2.85, 8.07], [-4.54, 6.63, 8.5], [-0.0, 1.24, 8.96], [0.0, 5.06, 9.46], [-3.03, 8.87, 9.9], [1.51, 3.47, 10.34], [-4.54, 7.28, 10.8], [1.51, 4.96, 11.26], [0.0, 5.7, 11.71], [-0.0, 3.36, 12.17], [-3.03, 7.18, 12.63], [1.51, 1.78, 13.09], [1.51, 5.6, 13.56], [1.51, 3.27, 14.0], [0.0, 4.02, 14.45], [-0.01, 1.67, 14.93], [3.03, 5.49, 15.46], [-4.54, 6.22, 15.89], [1.5, 3.91, 16.25], [1.5, 1.63, 16.65], [0.02, 2.33, 17.24], [-0.0, 6.74, 6.78], [-3.03, 4.39, 7.22], [-4.54, 5.12, 7.46], [1.51, 9.01, 8.07], [1.51, 6.63, 8.5], [-0.0, 7.39, 8.96], [0.0, 11.21, 9.46], [3.03, 8.87, 9.9], [1.51, 9.62, 10.34], [1.51, 7.28, 10.8], [-4.54, 4.96, 11.26], [0.0, 11.85, 11.71], [-0.0, 9.51, 12.17], [3.03, 7.18, 12.63], [1.51, 7.93, 13.08], [-4.54, 5.59, 13.56], [1.52, 9.41, 14.0], [0.01, 10.18, 14.46], [-0.0, 7.83, 14.92], [-3.03, 5.5, 15.39], [1.5, 6.22, 15.88], [1.56, 10.01, 16.22], [1.48, 7.73, 16.7], [-0.02, 8.58, 17.19], [3.02, 6.74, 6.78], [0.0, 4.39, 7.22], [-1.51, 5.12, 7.46], [-1.51, 2.85, 8.07], [4.54, 6.63, 8.5], [3.03, 7.39, 8.96], [-3.03, 5.06, 9.46], [-0.0, 2.72, 9.9], [-1.51, 3.47, 10.34], [4.54, 7.28, 10.8], [-1.51, 4.96, 11.26], [-3.03, 5.7, 11.71], [-3.03, 3.36, 12.16], [0.0, 1.02, 12.64], [-1.51, 1.77, 13.08], [-1.51, 5.6, 13.55], [-1.51, 3.26, 13.99], [-3.02, 4.02, 14.43], [3.04, 7.8, 14.91], [-0.01, 5.5, 15.42], [4.56, 6.23, 15.94], [-1.51, 3.91, 16.19], [-1.52, 1.61, 16.79], [3.0, 8.46, 17.06], [2.35, 3.81, 29.13], [-0.08, 2.59, 29.13], [1.74, 1.97, 27.11], [0.53, 4.43, 27.04], [-0.07, 2.59, 24.97], [2.35, 3.81, 24.97], [0.53, 4.45, 22.85], [1.74, 1.95, 22.89], [2.37, 3.73, 20.87], [-0.07, 2.55, 20.88], [-0.1, 6.31, 17.71], [0.7, 4.21, 18.88], [-0.07, 8.73, 29.13], [-2.5, 7.51, 29.13], [-0.68, 6.89, 27.11], [-1.89, 9.35, 27.04], [-2.49, 7.51, 24.97], [-0.08, 8.74, 24.97], [-1.88, 9.35, 22.86], [-0.68, 6.89, 22.81], [-0.11, 8.81, 20.78], [-2.51, 7.46, 20.77], [3.0, 6.19, 17.79], [-2.0, 9.33, 18.77], [-4.92, 6.27, 29.13], [4.77, 5.05, 29.13], [0.53, 10.58, 27.11], [-0.68, 0.74, 27.04], [4.77, 5.05, 24.97], [-4.92, 6.28, 24.97], [-0.71, 0.73, 22.88], [0.54, 10.59, 22.86], [-4.93, 6.24, 20.8], [4.74, 5.06, 20.76], [-1.83, 3.14, 18.68], [-0.68, 0.79, 18.82], [-1.29, 5.04, 29.13], [-3.71, 3.82, 29.13], [-1.89, 3.2, 27.11], [-3.1, 5.66, 27.04], [-3.7, 3.82, 24.97], [-1.29, 5.05, 24.97], [-3.08, 5.65, 22.85], [-1.89, 3.2, 22.87], [-1.26, 5.03, 20.68], [-3.71, 3.9, 20.72], [1.71, 1.85, 18.84], [-3.0, 5.7, 17.84], [3.56, 7.5, 29.13], [1.13, 6.28, 29.13], [2.95, 5.66, 27.11], [1.74, 8.12, 27.04], [1.14, 6.28, 24.97], [3.56, 7.51, 24.97], [1.73, 8.12, 22.82], [2.94, 5.67, 22.83], [3.53, 7.57, 20.75], [1.15, 6.29, 20.65], [0.35, 10.72, 18.58], [1.6, 8.36, 18.78]], "largest_force_eV_per_A": 0.041}, "notes_on_the_results": {"warnings": ["The joined cell has rearranged, moving an atom of Ti in TiAl₃ by 1.2 Å, and another search could end elsewhere."]}, "run_times": ["structure search with the learned potential PET-MAD and D3 (156 atoms): 341 s on 16 vCPUs (AMD EPYC).", "r²SCAN+rVV10 relaxation of a slab in our DFT code, 7 runs (60 to 156 atoms): 28 to 260 s each on 16 vCPUs (AMD EPYC, Intel Xeon).", "r²SCAN+rVV10 single point of a slab in our DFT code, 7 runs (60 to 156 atoms): 13 to 381 s each on 16 vCPUs (AMD EPYC, Intel Xeon)."]}